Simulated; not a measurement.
{"formula": "K3B6O10Br", "space_group": "R3m", "property": "the band gap in LAK, TASK, mTASK or HLE17, semilocal stand-ins for a hybrid", "method": {"name": "a meta-GGA made for gaps, starting from the crystal as relaxed in r²SCAN", "program": "VASP 6.6.1", "settings": {"functional": "HLE17"}, "run_in": "HLE17", "in_general": "Each meta-GGA is self-consistent on the ground state's structure and magnetic order, without spin–orbit coupling. Against measured gaps, our mean signed errors for s–p semiconductors and for insulators over 4.5 eV were: TASK +0.1 and −0.5 eV, mTASK +0.4 and +0.5, LAK −0.2 and −2.4, HLE17 −0.3 and −1.7, and r²SCAN −0.6 and −2.5. All were low for oxides with empty d shells, and TASK averaged −0.7 in oxides and fluorides. VASP gives the levels, and our own scripts find the band edges. Any check in GPAW calls Libxc through a wrapper of our own for LAK and HLE17, and makes some of its PAW files afresh.", "caveats": ["HLE17's authors scaled its exchange and correlation empirically, partly to match semiconductors' measured band gaps, and this crystal may have been among those used."]}, "structure": {"cell": {"a": 10.114, "c": 8.859}, "sites": [["K", "9b", 0.1527, 0.8473, 0], ["B", "9b", 0.1501, 0.8499, 0.5538], ["B", "9b", 0.2461, 0.7539, 0.3359], ["O", "3a", 0, 0, 0.6624], ["O", "9b", 0.2222, 0.7778, 0.4928], ["O", "18c", 0.1002, 0.4328, 0.2572], ["Br", "3a", 0, 0, 0.2205]], "relaxed_in": "r²SCAN", "starting_structure": "a measured one from the Crystallography Open Database"}, "values": {"band_gap_in_HLE17_in_eV": 6.63, "excess_of_the_least_direct_gap_over_the_band_gap_in_HLE17_in_eV": 0}, "notes_on_the_results": {"notes": ["Band gap in HLE17, by VASP, on the structure that r²SCAN gave: 6.63 eV, direct, at Γ.", "Band gap in r²SCAN itself, by our DFT code in the ground state: 5.93 eV, direct, at Γ."]}, "run_times": {"this_calculation": ["VASP, HLE17 ground state and band-edge search (20 atoms, 54 k-points): 7.3 min on 16 vCPUs (Intel Xeon)."]}}